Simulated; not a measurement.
{"series": "Core levels after a step on α-cristobalite SiO₂(101) with 4.9 single silanols per nm²: first MCl₃ binds at O–H and loses Cl as HCl; and in this step the grafted group loses Cl as HCl to another O–H", "what_changes": "the central atom M", "about": "These values are gathered from the members' own records, and the series may have further members that aren't given here. A pair of members is compared in the methods that have both. The methods disagree on it if two put it in opposite orders, each by more than any stated margin, and it's otherwise too close to tell if one is within that margin. Signs are counted likewise. A percentage is null where the mean size is within the margin. Agreement between methods doesn't show that they're right.", "quantities": [{"quantity": "Cl 2p3/2 binding energy from the clean face's vacuum level, in eV", "methods_and_checks": ["Plane-wave PAW DFT in VASP 6.6.1, as the difference of total energies with and without a core hole, corrected on a surface for the hole's periodic images. Each functional takes the same structure, which r²SCAN+rVV10 in our DFT code relaxed, mostly from a learned potential's proposal. Each element's binding energies are tied to one measured line, so the functionals' agreement on their size shows little, and it's their changes between members that test them. The runs have a frozen core, and on our test molecules r²SCAN's 2p shifts of Al, Si, P and S were on average 6 to 7% larger than all-electron PySCF's, by up to 0.6 eV, and some metals' were off by as large a share or more. A small shift whose initial- and final-state parts nearly cancel can be off by a larger one. A member with unlike atoms of an element gives the sort that its note names. Unless the quantity names an element, that atom can be of another element from one member to the next, as the one that binds comes first. Outside metals each face has its own zero, its vacuum level, so a change of binding energy between faces includes that of their potentials, and spectra wouldn't show it as it stands. Members can differ in their site and coverage, and their own records have the known errors."], "members": [{"member": "Al", "note": "2p3/2 of Cl in AlCl, bonded to Al; its sort is unchecked against measurements", "r²SCAN": 204.94, "HSE06": 204.95, "PBEsol": 204.97}, {"member": "B", "note": "2p3/2 of Cl in BCl, bonded to B; its sort is unchecked against measurements", "r²SCAN": 205.86, "HSE06": 205.88, "PBEsol": 205.84}], "agreement": {"margin": 0.1, "all methods": {"on_each_member's_sign": {"agree": 2, "disagree": 0}, "on_each_pair's_order": {"agree": 1, "disagree": 0}}, "HSE06 against r²SCAN": {"on_each_member's_sign": {"agree": 2, "disagree": 0}, "on_each_pair's_order": {"agree": 1, "disagree": 0}, "mean_difference": 0.015, "mean_absolute_difference_as_percent_of_the_mean_size": 0.0, "mean_absolute_difference_in_changes_between_members_as_percent_of_their_mean_size": 1.1}, "PBEsol against r²SCAN": {"on_each_member's_sign": {"agree": 2, "disagree": 0}, "on_each_pair's_order": {"agree": 1, "disagree": 0}, "mean_difference": 0.005, "mean_absolute_difference_as_percent_of_the_mean_size": 0.0, "mean_absolute_difference_in_changes_between_members_as_percent_of_their_mean_size": 5.4}}}, {"quantity": "shift from the substrate's own line, of a surface atom that the species has changed, in eV", "methods_and_checks": ["Plane-wave PAW DFT in VASP 6.6.1, as the difference of total energies with and without a core hole, corrected on a surface for the hole's periodic images. Each functional takes the same structure, which r²SCAN+rVV10 in our DFT code relaxed, mostly from a learned potential's proposal. Each element's binding energies are tied to one measured line, so the functionals' agreement on their size shows little, and it's their changes between members that test them. The runs have a frozen core, and on our test molecules r²SCAN's 2p shifts of Al, Si, P and S were on average 6 to 7% larger than all-electron PySCF's, by up to 0.6 eV, and some metals' were off by as large a share or more. A small shift whose initial- and final-state parts nearly cancel can be off by a larger one. A member with unlike atoms of an element gives the sort that its note names. Unless the quantity names an element, that atom can be of another element from one member to the next, as the one that binds comes first. Outside metals each face has its own zero, its vacuum level, so a change of binding energy between faces includes that of their potentials, and spectra wouldn't show it as it stands. Members can differ in their site and coverage, and their own records have the known errors."], "members": [{"member": "Al", "note": "1s of surface O bonded to Si, and to Al of the species; its sort is unchecked against measurements", "r²SCAN": -0.84, "HSE06": -0.85, "PBEsol": -0.8}, {"member": "B", "note": "1s of surface O bonded to Si, and to B of the species; its sort is unchecked against measurements", "r²SCAN": 0.44, "HSE06": 0.46, "PBEsol": 0.47}], "agreement": {"margin": 0.1, "all methods": {"on_each_member's_sign": {"agree": 2, "disagree": 0}, "on_each_pair's_order": {"agree": 1, "disagree": 0}}, "HSE06 against r²SCAN": {"on_each_member's_sign": {"agree": 2, "disagree": 0}, "on_each_pair's_order": {"agree": 1, "disagree": 0}, "mean_difference": 0.005, "mean_absolute_difference_as_percent_of_the_mean_size": 2.3, "mean_absolute_difference_in_changes_between_members_as_percent_of_their_mean_size": 2.3}, "PBEsol against r²SCAN": {"on_each_member's_sign": {"agree": 2, "disagree": 0}, "on_each_pair's_order": {"agree": 1, "disagree": 0}, "mean_difference": 0.035, "mean_absolute_difference_as_percent_of_the_mean_size": 5.5, "mean_absolute_difference_in_changes_between_members_as_percent_of_their_mean_size": 0.8}}}]}